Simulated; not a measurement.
{"formula": "Ca3Ag3Au2", "space_group": "P-62m", "property": "orbital make-up of the electronic states", "method": {"name": "r²SCAN, with Löwdin's projections of the states", "program": "our DFT code", "known_error": "In our tests on 61 crystals, our DFT code and VASP agreed within 0.05 eV on a centre and 1 point on a share nine times in ten, but another choice of orbitals often changes a share by 10 to 60% of itself, and typically moves a centre by 0.1 eV, or by 0.3 for an early metal's d and 0.7 for a metal's p."}, "notes": ["Our DFT code projects the states on free atoms' orbitals, made orthogonal by Löwdin's method, and our own script averages over energy, so counts and shares are approximate.", "A shell's centre is the mean energy of the middle 80% of its filled states, over all its element's atoms, and its marks are the means around their 10% and 90% points. Its count includes its share of the bonds, so a formally empty shell has one too.", "Energies are from the Fermi level, and states are counted down to −12 eV. A shell may have gaps between its marks, so its centre is a mean and needn't be a level. Weight in a distant band can pull a mark far out, and the centre too.", "Densities of states are of both spins, and are converged to about 5%, except beside narrow peaks and in dips. Those at the Fermi level are averaged over about 0.1 eV, so beside a steep edge they take in its tail.", "The empty d shell of Ca is projected on for the shares, and not for the counts.", "The d shell of Ca is wide enough to take in part of the neighbours' states, so its weight at the Fermi level can be too high.", "These states are calculated without spin–orbit coupling, which would split Au 5d."], "caution": "Some of these results are doubtful; see the notes after them.", "values": {"filled_shells": {"Ag 4d": {"electrons_per_atom": 9.9, "centre_eV": -4.9, "lower_mark_eV": -5.8, "upper_mark_eV": -4.0}, "Au 5d": {"electrons_per_atom": 9.8, "centre_eV": -4.9, "lower_mark_eV": -5.7, "upper_mark_eV": -4.0}}, "states_at_the_fermi_level_per_eV_per_atom": 0.32, "mean_states_per_eV_per_atom_in_ranges_from_the_fermi_level": {"−1.5 to 0 eV": 0.31, "−0.3 to 0 eV": 0.3, "0 to 0.3 eV": 0.4, "0 to 1.5 eV": 0.56}, "shares_at_the_fermi_level_percent": {"Ca 3d": 35, "Ag 4d": 3, "Au 5d": 3, "the rest": 60}, "states_at_the_fermi_level_per_eV_per_atom_of_its_element": {"Ca 3d": 0.3, "Ag 4d": 0.026, "Au 5d": 0.035}}, "structure": {"cell": {"a": 7.345, "c": 4.005}, "sites": [["Ca", "3f", 0.3886, 0, 0], ["Ag", "3g", 0.7702, 0, 0.5], ["Au", "2d", "1/3", "2/3", 0.5]], "relaxed_in": "r²SCAN", "starting_structure": "a calculated one from the Alexandria database"}, "ground_state": {"method": "r²SCAN", "program": "our DFT code", "energy_above_hull_meV_per_atom": 20, "magnetic_order": "none"}, "notes_on_the_results": {"notes": ["Within 1.5 eV of the Fermi level the density of states, per eV and atom and averaged over about 0.1 eV, is highest (0.79) at +1.10 eV. Within 1.5 eV of the Fermi level it is lowest (0.28) at −0.85 eV.", "The rest of the states lies in shells that aren't named, such as most elements' outer s, or in no orbital, as between the atoms. At the Fermi level it is so large that the named shells are a poor description. Most metals' empty p shells aren't projected on, so their neighbours' counts and shares take in part of that weight."]}, "run_times": {"this_property": ["Our DFT code, r²SCAN single point with density of states, 2 runs (8 atoms, 324 k-points, 1,936-point k-mesh for the density of states): 72 to 73 s each on 4 vCPUs (AMD EPYC).", "Of these, the runs added for the analysis of the shells (methods run: r²SCAN) used 4.9 vCPU-minutes.", "Of these, the runs added for the analysis of the Fermi level (methods run: r²SCAN) used 4.8 vCPU-minutes.", "A calculation may also rest on runs that weren't added for it."]}}